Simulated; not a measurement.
{"material": "amorphous B₅₇Mg₁₉Al₁₈Si₆ oxide", "nominal_atomic_percent": {"Al": 7.39, "B": 23.41, "Mg": 7.8, "O": 58.93, "Si": 2.46}, "how_its_cells_were_made": "The learned potential PET-MAD-S 1.6 cooled 6 melts of about 100 atoms (starting temperature 2700 to 3500 K) at 74 to 95 K/ps, with its pressure corrected to DFT's, to 45% of their starting temperature, and then to 300 K in a few ps. VASP, in r²SCAN+rVV10 without spin, then relaxed each glass's atoms and volume at 0 K. Springs kept the hot anions from pairing. So fast a quench leaves more disorder than a real glass has, and the composition may really crystallise or unmix.", "caution": "Some of these results are doubtful; see the notes after them.", "cells": 6, "density": {"method": "The volume that VASP's r²SCAN+rVV10 gave after the learned potential's quench.", "known_error": "It was 4% from the measured density (root mean square) in 45 oxide glasses and dense films.", "g_per_cm3": 2.37}, "thermal_conductivity": {"method": "Calculated by the harmonic theory of Allen and Feldman, in r²SCAN+rVV10 without spin, by our plane-wave PAW DFT code. That relaxed each cell's atoms again at its volume, to 0.003 eV/Å, and found its force constants by perturbation theory, at 500 eV and Γ. They were interpolated to 4×4×4 wavevectors, with the long-ranged forces of the Born charges. A mode's diffusivity sums its couplings to the others by the heat flux, and we gave that sum's delta function a Gaussian's standard deviation of 1.7 to 1.8 meV, which is four spacings of the lower half of the modes. The modes have Bose–Einstein statistics, and the structure is frozen at every temperature. Anharmonicity, the long free paths of sound waves, any electrons' heat and a film's interfaces are left out.", "known_error": "It usually reads low, and it failed its check on films. For about 55 bulk oxide glasses at room temperature, it gave a median 0.8 of the measured value, and 0.65 to 1.1 for eight in ten. About a quarter of those were measured as diffusivities, which we multiplied by our own heat capacities. For 19 oxide and nitride films the median was 0.8 too, but that range was 0.5 to 1.6, and it predicted the changes between one laboratory's films no better than assuming none. In–Zn and In–Ga–Zn oxides read 0.45 to 0.75, and no oxide of Hf or Zr could be checked. Other temperatures are nearly unchecked, and the cold values can be much lower still, as Si₃N₄'s was at 100 K.", "numerical_tests": "In tests on three to fourteen oxide cells each, other k-points, a higher cutoff or HSE06 moved the value at 300 K by under 2%. Twice the atoms moved Al₂O₃'s by 2%, and SiO₂'s by −1 ± 8%. VASP's force constants, with our own sum, agreed within 3% in two cells.", "at_300_k_w_per_m_k": 0.796, "its_standard_error_over_the_cells": 0.02, "by_cell_at_300_k_w_per_m_k": {"1": 0.865, "2": 0.801, "3": 0.853, "4": 0.731, "5": 0.801, "6": 0.724}, "thermal_diffusivity_at_300_k_mm2_per_s": 0.39, "by_temperature_w_per_m_k": {"100 K": 0.386, "150 K": 0.541, "200 K": 0.653, "250 K": 0.734, "300 K": 0.796, "400 K": 0.881, "500 K": 0.937, "600 K": 0.975}}, "minimum_thermal_conductivity": {"method": "Cahill and Pohl's formula, for comparison, with the speeds of sound from Voigt's averages of VASP's r²SCAN+rVV10 elastic constants. For those a learned potential proposed how the ions follow a strain.", "known_error": "For about 75 oxides and nitrides, the value at 300 K was a median 1.0 times the measured one, and 0.7 to 1.6 for eight in ten. Such cells' Young's moduli average about a fifth under the measured ones, so the speeds are probably a tenth low.", "longitudinal_and_transverse_speeds_km_per_s": [5.7, 3.2], "at_300_k_w_per_m_k": 1.1, "at_high_temperature_w_per_m_k": 1.3}, "thermodynamics": {"method": "Our harmonic sums over the same r²SCAN+rVV10 modes of our DFT code, at constant volume.", "known_error": "They weren't checked against measurements. They leave out anharmonicity, expansion, the glass transition and the configurational entropy.", "heat_capacity_j_per_g_k": {"100 K": 0.304, "150 K": 0.477, "200 K": 0.626, "250 K": 0.753, "300 K": 0.86, "400 K": 1.03, "500 K": 1.14, "600 K": 1.22}, "vibrational_entropy_at_300_k_j_per_k_and_mole_of_atoms": 13.4, "zero_point_energy_mev_per_atom": 112.0}, "vibrations": {"method": "Our sums over the same harmonic r²SCAN+rVV10 modes and Allen–Feldman diffusivities of our DFT code, with the cells pooled. A participation ratio is 1 where all atoms share a mode's energy equally.", "known_error": "They weren't checked against measurements. In four cells of various glasses, VASP's wavenumbers agreed within about 5 cm⁻¹ (root mean square). So small a cell describes the lowest band poorly, and overstates a localised mode's participation ratio.", "columns": ["per cent of the modes", "their mean diffusivity in mm²/s", "per cent of the conductivity at 300 K", "their mean participation ratio at Γ", "per cent of the infrared intensity at Γ, by the Born charges of every cell"], "by_wavenumber_per_cm": {"0 to 100": [5.1, 0.73, 16.6, 0.39, 0.2], "100 to 200": [12.3, 0.523, 27.7, 0.4, 0.9], "200 to 300": [11.8, 0.435, 20.5, 0.39, 2.2], "300 to 400": [9.9, 0.376, 13.4, 0.38, 3.6], "400 to 500": [9.1, 0.319, 9.0, 0.37, 4.7], "500 to 600": [8.1, 0.24, 5.1, 0.34, 5.0], "600 to 700": [9.3, 0.181, 3.5, 0.28, 6.8], "700 to 800": [7.7, 0.161, 2.1, 0.25, 6.6], "800 to 900": [3.9, 0.115, 0.6, 0.19, 3.9], "900 to 1000": [3.5, 0.104, 0.4, 0.15, 4.5], "1000 to 1100": [3.8, 0.087, 0.2, 0.14, 7.0], "1100 to 1200": [2.5, 0.111, 0.2, 0.09, 9.4], "1200 to 1300": [3.4, 0.165, 0.2, 0.11, 13.5], "1300 to 1400": [3.7, 0.192, 0.2, 0.11, 12.6], "1400 to 1500": [3.8, 0.247, 0.2, 0.12, 12.7], "1500 to 1600": [1.8, 0.206, 0.1, 0.07, 5.6], "1600 to 1700": [0.2, 0.064, 0.0, 0.03, 0.4], "1900 to 2000": [0.1, 0.009, 0.0, 0.02, 0.2]}}, "dielectric_response": {"method": "Perturbation theory in r²SCAN+rVV10 by our DFT code, on a shifted 2×2×2 mesh, with the ions' part from the harmonic modes at Γ. One soft mode can dominate that part in a cell, so these are medians over every cell.", "known_error": "These weren't themselves checked against measurements. In 356 oxide cells both constants were a median 2% above those of a method in VASP, whose static constant erred by about 25% against measured oxides. That one was 1.6 to 1.8 times too high for five of nine films with much La or Zr, and only 0.4 to 0.6 of the four highest measured constants, those of Nb₂O₅, SrTa₂O₆, LaLuO₃ and a bismuth borate.", "electronic_dielectric_constant": 2.39, "static_dielectric_constant": 5.26, "mean_born_charges_e": {"Al": 2.76, "B": 2.15, "Mg": 2.05, "O": -1.6, "Si": 3.15}}, "notes_on_the_results": {"caution": ["In these cells, as last relaxed in r²SCAN+rVV10 by our DFT code, boron has only two neighbours within 2 Å at 1 of 140 sites. The learned potential's fast quench often leaves such atoms, which a real glass needn't have. In r²SCAN+rVV10, cells with them typically have a harmonic mode at 1,800 to 2,100 cm⁻¹, which cells without them lack."]}, "run_times": ["r²SCAN+rVV10 relaxation, perturbation theory with a field and Allen–Feldman sums in our DFT code, 6 runs (97 to 102 atoms): 302 to 390 s each on 16 vCPUs (AMD EPYC)."]}